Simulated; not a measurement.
{"film": "CuAl2", "face": "θ-CuAl₂(001)", "precursor": "Cu(acac)2", "co_reactants": ["Al(CH3)3", "H2"], "abbreviations": {"Hacac": "acetylacetone (enol), C5H8O2", "acac": "acetylacetonate, C5H7O2"}, "about": "A calculated cycle of thermal atomic layer deposition (ALD), in growth on one face of the film itself, so it says nothing of nucleation on another material. Its values are calculated, and use a measurement only where they say so. The precursor and the process may never have been tried, and volatility wasn't calculated. * marks an adsorbed species, (g) a gas and (s) a solid. Formulas show which atoms are joined, and no multiple bonds.", "caveat": "In rev-vdW-DF2's tests of this slab with Cl, CO and an adatom, a finer k-mesh than the energies' moved an energy of adsorption by up to 0.07 eV (5.8%), a wider cell (where the site was the same) by 0.02 eV (1.8%), and more held layers by 0.10 eV (8.0%), where the percentages are of those energies' mean size. The film is taken to be this form of the crystal, though it may grow in another, or be amorphous.", "series": ["Thermal ALD on θ-CuAl₂(001) with Al(CH3)3 and then H2, in which the metal's precursor changes", "Thermal ALD on θ-CuAl₂(001) from Cu(acac)2, in which the co-reactant changes", "Thermal ALD from Cu(acac)2 and Al(CH3)3 and then H2, in which the film or its face changes"], "conditions": "Cu(acac)2 at 10 Pa for 2 s, then Al(CH3)3 at 100 Pa for 10 s, then H2 at 100 Pa for 10 s, each followed by 5 s in vacuum. Single Al(CH3)3 units are in equilibrium with larger molecules, which are taken to land as such units with no barrier.", "method": {"slab": "The slab was cut from the crystal at rev-vdW-DF2's lattice (a = 6.044, c = 4.870 Å), and is 7.1 Å thick, with its lowest 55% of atoms held and Al outermost. In rev-vdW-DF2 it had the lowest surface energy of 29 endings of 9 low-index faces that aren't polar, each in its smallest cell, at chemical potentials midway between those of the film's equilibria with its two neighbouring solids.", "dft": "Plane-wave PAW DFT in our DFT code. Each adsorbed fragment and each step was calculated alone on a slab about 11 to 14 Å wide. Learned potentials proposed poses and paths, and rev-vdW-DF2 gave the structures and the adsorbates' harmonic vibrations. r²SCAN+rVV10, optB88-vdW and RPBE are single points on those. optB88-vdW is close kin to rev-vdW-DF2, so their agreement shows little. RPBE has no dispersion, and can leave a molecule unbound on those structures, which acts as a false barrier to its landing, so its kinetics means little for bulky precursors.", "network": "The steps were listed by rule: the loss of each ligand, the scissions of small fragments, chosen transfers of H and of ligands, and the ways to volatile products. A step outside that list may be faster. A metal complex or silane that any of our cycles doses is taken only in the pose in which it lands, even where a step makes it on the face. Some have a form that is lower by 0.2 to about 2 eV, so such a step can be far too slow. A larger ligand breaks down only by the one or two routes that a rough search with the learned potential PET-MAD found easiest, and takes H in one order. That choice matters: for one Ru precursor, adding other cycles' carbon fragments cut the growth 7 to 600 times, and the precursor's own deposition thousands of times. The co-reactant by itself runs on all this cycle's steps, which depend on the precursor's ligands, so its own deposit, and whether growth counts as self-limited, can differ greatly between cycles on one face.", "rates": "Harmonic transition-state theory, on the adsorbates' own modes less a saddle's lowest, with those under 50 cm⁻¹ raised to that, and ideal gases with their full entropy. There's no tunnelling, and equivalent paths count once. Diffusion and a molecule's landing in its adsorbed state are assumed to have no barrier. An atom joins or leaves a solid, with no barrier, as a bare adatom. On a flat face a lone one usually lies well above the solid, so the last ligand may leave more easily at a real step or island. A metal atom can also do so with one of the face's O, as at a kink, and in a further run with one halogen. Either can give etching, which may or may not be real. Where DFT's layers of a compound film's own elements, or of Al or Zn, gather into islands, atoms also pass straight between those and the solids, which can speed etching as well as growth, though a step's values are a lone adatom's. Other atoms first have to leave theirs.", "simulation": "Our own mean-field rate equations, with 15 sites a nm² and nothing fitted to measurements, ran from the clean face for up to 100 cycles. Residues can go on building up for thousands, so even a growth that isn't marked as still changing may later fall, or stop. By-products never return, one with a metal, Si or B but no C or H leaves no faster than its vapour pressure in that functional allows (where it isn't also a reactant, and the calculated solids and 100 Pa of O2 can make it up; RPBE's is often many powers of ten above the others', and can give false etching), and the face keeps its structure. In a cycle, residues stay on top and block the face, and a solid that their chemical potentials favour is only noted. The precursor was also run by itself, on the steps that all its cycles on this face share, and once more with its metal's carbides, nitrides, oxides and phosphides free to grow and one atomic layer of the film within reach. Any carbon of its own can also become graphite, with no barrier, in a third such run, and in no other. In those three its own O, and its N except on a nitride, are crowded as its other fragments are. No other solid has a surface of its own, so the model can miss the growth of an oxide that ends a real window. The cycles ended sooner only where they repeated exactly, or were very slow to integrate. Any others are marked as still changing if their deposit varied by over 5% plus 0.005 atoms a nm² in the last 30, unless they swing. A swing's mean can depend on the time steps. The metal and each calculated compound of the film's two elements can grow, with no barrier to nucleation or to mixing, though a bare metal atom reaches a compound only through its pure solid, and one atomic layer of the earlier film can react in each cycle, or in the whole of a reactant's run by itself. Many windows rest on that depth. Bare foreign adatoms that are under 1e-20 a site name no solid, unless the face also holds islands of them, or bare carbon chains.", "crowding": "A fragment's binding weakens as in DFT's layers of it, or of one with the same two or more atoms other than H, and steeply beyond the densest, which a small cell can make too sharp for a large ligand. Any other, and NH3, is raised by the layer's spreading pressure times its van der Waals footprint, and if it's volatile by at most its binding. Any attraction in DFT's layers is left out, unless single atoms gather into islands. A gas with a calculated vapour pressure counts as volatile above 1e-4 Pa, a sharp switch that can itself start or stop the growth. Only this cycle's own layers lend their curves, so another cycle on this face may crowd the same fragment differently. A molecule that may lie on top of the layer takes almost no room, so one that evaporates slowly can pile up past a layer. A metal complex's saddle is raised as its reactants are, and any other by the mean of its two sides. There are no hydrogen bonds between unlike species, so NH3 and H2O are hindered too much. In 5678 of our rev-vdW-DF2 calculations of a fragment or a saddle in a layer of another, made after this rule was chosen, the mean rise was 0.52 eV, and 0.80 eV by this rule, whose mean error was 0.50 eV (77% of the rises' mean size). 40% of those layers were of O, CO, Cl or F, and 75% on pure metals. A full layer can jam, since a step's products need their whole size in it, which can give a false lack of growth. Growth can be very sensitive to those sizes: making one residue 7% smaller cut one cycle's a hundredfold, and giving fragments that differ only in H their own sizes, in place of one, moved some onsets by over 200 K, in several functionals alike. The model also assumes that H crowds only H, that bare metal atoms crowd only each other, that a co-reactant's own O, N, halogen, Si, B, Al or Zn species crowd only each other (but for O beside a halide or oxide precursor), and that all the rest crowd each other. In DFT's layers those groups do crowd each other. The assumption stands in for a real layer's defects and for reactions on top of it, so the groups' amounts can add up to more than a real face holds. One further run has a single group. Where a layer was calculated in two cells, and its lone fragment binds more strongly in the wider one than in the narrower, that gain is left out, as is any smaller repulsion."}, "checks_against_measurements": ["This model missed our pass mark against published processes (70% of each outcome right, and temperatures within 50 K, better than guessing their median and 75% in order). So did an earlier version, whose cases guided its changes. It ran at its own doses, on flat faces, and is fitted to no case, but wasn't built blind to any. Growth counted, self-limited or not, at any temperature that the paper tried, unless one foreign solid stayed favoured. The figures are rev-vdW-DF2's. Its new cases are too few for a pass. Of 6 processes that grew the metal, it grew it in 3, but all of those are just old cases with one more dose. In 6 that grew an oxide or a nitride, it grew no metal, but nothing else either. For 7 precursors, its temperatures of decomposition were a mean 219 K from the published ones (42% of the absolute temperature; +162 K with its sign), or 120 K (23%; +40 K) if their carbon can become graphite, against 85 K for guessing their median. Many of the published ones are only upper bounds, and one is disputed. On the old cases, which are no test of the changes, it grew the metal in 19 of the 24 that did (RPBE in 4, and rev-vdW-DF2 in 2 if every adsorbate crowds every other), and wrongly in 3 of the 11 that didn't. It was off by 78 K (16%; +58 K) in 18 lowest reported temperatures of growth, against 47 K for guessing, and by 267 K (50%; +255 K) in 8 of decomposition, or 126 K (24%; +37 K) with graphite, against 86 K. Temperatures outside 50 to 650 °C count as those ends, and without graphite 9 of the 15 precursors didn't decompose below 650 °C. Most of the processes that grew the metal burn the ligands of Ru, Rh or Ir, and none confirms the model's growth from a chloride, or of a silicide or an aluminide.", "Against the tabulated enthalpies of 26 whole reactions of 12 precursors (halides, carbonyls and RuO₄), for each molecule of precursor, the mean absolute error was 1.57 eV (47% of the mean size) in rev-vdW-DF2, 1.59 (47%) in r²SCAN+rVV10, 1.94 (57%) in optB88-vdW and 1.76 (52%) in RPBE. Every one was too far uphill in every method, so the methods' spread doesn't show this error. VASP repeated three of them in all but RPBE, and was a further 0.05 to 0.36 eV uphill (2% to 13% of the error). In rev-vdW-DF2, 93 differences between them of over 0.3 eV (5.1 on average) were 15% off, and 95% had the right sign. So rev-vdW-DF2 missed our pass mark (0.5 eV and 15%). For 3 that burn two precursors' ligands, the mean absolute error was 5.53 eV (8.9% of the mean size) in rev-vdW-DF2, 4.46 (7.1%) in r²SCAN+rVV10, 5.67 (9.1%) in optB88-vdW and 4.88 (7.8%) in RPBE. So rev-vdW-DF2 missed our pass mark (the same).", "Against 15 barriers of small molecules on Ru, Rh, Ir and NiAl, derived from measurements (three are those of functionals that match molecular beams, one of them RPBE), the mean absolute error was 0.41 eV (46% of the mean size) in rev-vdW-DF2, 0.50 (55%) in r²SCAN+rVV10, 0.35 (39%) in optB88-vdW and 0.16 (18%) in RPBE. On average rev-vdW-DF2 put the 7 from the gas 0.56 eV (77%) too low, the 5 splittings on the surface 0.29 eV (31%) too low and the 3 recombinations 0.28 eV (22%) too high. In rev-vdW-DF2, 29 differences between them of over 0.2 eV (0.87 on average) were 58% off, and 86% had the right sign. So rev-vdW-DF2 missed our pass mark (0.2 eV and 25%, with differences under 50% off and 85% right in sign). RPBE met it. Trends between faces are barely tested. No measured case had a halogen, a precursor or a large ligand, or was on Mo or a silicide.", "Against 9 binding energies of H, O and small molecules on Ru, Rh and Ir, derived from measurements, the mean absolute error was 0.33 eV (29% of the mean size) in rev-vdW-DF2, 0.49 (43%) in r²SCAN+rVV10, 0.33 (29%) in optB88-vdW and 0.29 (25%) in RPBE. In rev-vdW-DF2, all of them were too strong. RPBE's error is mostly that of NH₃ and two alkanes, which it binds too weakly or not at all. In rev-vdW-DF2, 7 differences between them of over 0.2 eV (0.61 on average) were 25% off, and 100% had the right sign. So rev-vdW-DF2 missed our pass mark (0.2 eV and 25%, with differences under 50% off and 85% right in sign). Trends between faces are barely tested. No measured case had a halogen, a precursor or a large ligand, or was on Mo or a compound."], "this_network": {"fragments": 80, "steps": {"with a saddle": 111, "dropped, since a fragment of theirs falls apart by itself": 1}, "layers": 14}, "how_steps_are_given": "Each functional's list is the reaction energy and the barrier (electronic, in eV), and log10 of the rate constant per second at 200, 300 and 400 °C. All are for the bare face, and count from reactants that lie apart, so crowding changes them. A rate is the constant times each reactant's coverage, and a landing's is for one site at its dose's pressure. The bonds and the prefactor are rev-vdW-DF2's, and the prefactor goes with the electronic barrier at 300 °C. The lists of fastest steps rank only scissions, chosen transfers and desorption, and not additions or most other reverse steps, which may be faster.", "cycle": {"simulation": "rev-vdW-DF2's at 400 °C", "outcome": "the cycles deposit an excess of the co-reactant's metal, with solid Al2O3 favoured; the co-reactant by itself, from the clean face, goes on depositing its own metal", "route": "A closed route for one unit of film, which doesn't run at any useful rate. It's pieced together from the commonest steps in any of that simulation's cycles, with a preference for taking up a co-reactant and for ordinary by-products. On balance this route takes up no H2.", "net": {"reaction": "Cu(acac)2(g) + 4 Al(CH3)3(g) → CuAl2(s) + 2 Al(acac)(CH3)2(g) + 8/3 CH3CCH(g) + 20/3 H2(g)", "electronic energy, and free energy at 200, 300 and 400 °C with each gas at 1 bar, in eV": {"rev-vdW-DF2": [1.84, -2.15, -2.76, -3.38], "r²SCAN+rVV10": [2.63, -1.36, -1.97, -2.59], "optB88-vdW": [2.02, -1.97, -2.58, -3.2], "RPBE": [2.53, -1.46, -2.07, -2.69]}, "agreement": "The functionals agree on the sign at 300 °C, where they differ by up to 0.79 eV, or 34% of its mean size.", "by_other_methods": {"about": "Enthalpy at 298 K, partly from measurement. The gases and the solid's free atoms are in each method, in Gaussians, with rev-vdW-DF2's vibrations. The atoms condense by their elements' measured enthalpies of sublimation (CRC Handbook, 2000), and a compound forms from its elements in rev-vdW-DF2. It has no spin–orbit coupling, whose lowering of a heavy atom would put deposition further downhill. No rate or simulation uses it. Against the tabulated enthalpies of 12 reductions of gaseous halides and oxides by H₂, the mean absolute error was 0.46 eV (20% of the mean size) in ωB97M-V, 0.55 (23%) in ωB97M(2) and 0.35 (15%) in CCSD(T). So ωB97M-V missed our pass mark (0.5 eV and 15%). On the 26 reactions by which the slabs' methods were checked, the mean absolute error was 0.72 eV (21% of the mean size) in ωB97M-V, 0.85 (25%) in ωB97M(2) and 0.32 (9.4%) in CCSD(T). On the 3 that burn ligands, the mean absolute error was 1.68 eV (2.7% of the mean size) in ωB97M-V, 1.68 (2.7%) in ωB97M(2) and 0.32 (2.1%) in CCSD(T) (on the 1 that gave a value). No scored case had Rh or Ir.", "enthalpy_at_25_°C_eV": {"ωB97M-V": 1.7, "ωB97M(2)": 1.41}}}, "doses": [{"dose": "Cu(acac)2", "sum": "11/7 CuAl2(s) + Cu(acac)2(g) → 2/7 Cu9Al4(s) + 2 Al(acac)*", "steps": [{"step": "Cu(acac)2(g) → Cu(acac)2*", "rev-vdW-DF2": [-4.62, 0.0, 3.7, 3.7, 3.6], "r²SCAN+rVV10": [-4.73, 0.0, 3.7, 3.7, 3.6], "optB88-vdW": [-4.96, 0.0, 3.7, 3.7, 3.6], "RPBE": [-2.21, 0.0, 3.7, 3.7, 3.6]}, {"step": "Cu(acac)2* → Cu(acac)* + acac*, with no saddle by assumption", "note": "Many starts of Cu(acac)2* fell apart as they relaxed on the learned potential PET-MAD, so the simulation lets it split and rejoin with no saddle, beside any path that has one. DFT didn't test that.", "reaction_energy_eV": {"rev-vdW-DF2": -1.49, "r²SCAN+rVV10": -1.41, "optB88-vdW": -1.62, "RPBE": -1.33}}, {"step": "Cu(acac)* → Cu* + acac*", "rev-vdW-DF2": [-0.25, 0.25, 10.2, 10.6, 11.0], "r²SCAN+rVV10": [-0.4, 0.32, 9.5, 10.1, 10.5], "optB88-vdW": [-0.21, 0.32, 9.5, 10.1, 10.5], "RPBE": [-0.21, 0.23, 10.5, 10.9, 11.2], "bonds_at_the_saddle": "Cu–O 3.19 Å", "log10_prefactor": 12.9}, {"step": "Cu* → Cu(s)", "reaction_energy_eV": {"rev-vdW-DF2": -0.4, "r²SCAN+rVV10": -0.4, "optB88-vdW": -0.36, "RPBE": -0.32}}, {"step": "9/14 CuAl2(s) → 1/14 Cu9Al4(s) + Al*", "times": "1.062", "reaction_energy_eV": {"rev-vdW-DF2": 0.19, "r²SCAN+rVV10": 0.25, "optB88-vdW": 0.14, "RPBE": 0.15}}, {"step": "Al* + acac* → Al(acac)*", "times": "2", "note": "Its top is the highest of several saddles.", "rev-vdW-DF2": [0.39, 1.02, 2.3, 4.2, 5.5], "r²SCAN+rVV10": [0.44, 1.2, 0.3, 2.6, 4.1], "optB88-vdW": [0.34, 1.01, 2.4, 4.3, 5.6], "RPBE": [0.58, 1.2, 0.3, 2.6, 4.1], "bonds_at_the_saddle": "Al–O 2.36 Å", "log10_prefactor": 13.1}, {"step": "9/4 Cu(s) + Al* → 1/4 Cu9Al4(s)", "times": "4/9", "reaction_energy_eV": {"rev-vdW-DF2": -0.75, "r²SCAN+rVV10": -0.91, "optB88-vdW": -0.67, "RPBE": -0.72}}, {"step": "2 CuAl2(s) → Cu2Al3(s) + Al*", "times": "4/9", "reaction_energy_eV": {"rev-vdW-DF2": 0.22, "r²SCAN+rVV10": 0.17, "optB88-vdW": 0.11, "RPBE": 0.2}}, {"step": "9/19 Cu2Al3(s) → 2/19 Cu9Al4(s) + Al*", "times": "0.9383", "reaction_energy_eV": {"rev-vdW-DF2": 0.17, "r²SCAN+rVV10": 0.29, "optB88-vdW": 0.15, "RPBE": 0.12}}]}, {"dose": "Al(CH3)3", "sum": "2/7 Cu9Al4(s) + 2 Al(acac)* + 4 Al(CH3)3(g) → 18/7 CuAl2(s) + 2 Al(acac)(CH3)2(g) + 32/3 H2(g) + 8/3 C2* + 8/3 CH*", "steps": [{"step": "Al(CH3)3(g) → Al(CH3)3*", "times": "4", "rev-vdW-DF2": [-0.98, 0.0, 5.0, 4.9, 4.9], "r²SCAN+rVV10": [-1.14, 0.0, 5.0, 4.9, 4.9], "optB88-vdW": [-1.03, 0.0, 5.0, 4.9, 4.9], "RPBE": [-0.21, 0.0, 2.3, 2.1, 2.0]}, {"step": "Al(CH3)3* → Al(CH3)2* + CH3*", "times": "4", "rev-vdW-DF2": [-0.06, 0.16, 9.7, 10.0, 10.2], "r²SCAN+rVV10": [-0.05, 0.1, 10.4, 10.6, 10.7], "optB88-vdW": [-0.02, 0.23, 9.0, 9.4, 9.7], "RPBE": [-0.09, 0.29, 8.4, 8.9, 9.3], "bonds_at_the_saddle": "Al–C 2.66 Å", "log10_prefactor": 11.5}, {"step": "Al(CH3)2* → Al(CH3)* + CH3*", "times": "4", "rev-vdW-DF2": [-0.16, 0.08, 12.0, 12.1, 12.2], "r²SCAN+rVV10": [-0.07, 0.15, 11.3, 11.6, 11.8], "optB88-vdW": [-0.19, 0.06, 12.2, 12.3, 12.4], "RPBE": [-0.34, 0.05, 12.3, 12.4, 12.5], "bonds_at_the_saddle": "Al–C 2.68 Å", "log10_prefactor": 12.8}, {"step": "Al(CH3)* → Al* + CH3*", "times": "4", "rev-vdW-DF2": [-0.18, 0.32, 8.5, 9.1, 9.4], "r²SCAN+rVV10": [-0.04, 0.44, 7.2, 8.0, 8.5], "optB88-vdW": [-0.23, 0.31, 8.6, 9.1, 9.5], "RPBE": [-0.16, 0.45, 7.1, 7.9, 8.5], "bonds_at_the_saddle": "Al–C 2.38 Å", "log10_prefactor": 11.9}, {"step": "Al(acac)* + CH3* → Al(acac)(CH3)*", "times": "2", "rev-vdW-DF2": [-0.79, 6.5, 7.7, 8.5], "r²SCAN+rVV10": [-0.96, 0.5, 7.7, 8.7, 9.4], "optB88-vdW": [-0.73, 0.8, 4.5, 6.0, 7.1], "RPBE": [-0.91, 0.2, 10.9, 11.3, 11.6], "bonds_at_the_saddle": "Al–C 2.59 Å", "log10_prefactor": 13.1}, {"step": "Al(acac)(CH3)* + CH3* → Al(acac)(CH3)2*", "times": "2", "rev-vdW-DF2": [0.14, 0.6, 5.1, 6.2, 7.0], "r²SCAN+rVV10": [0.19, 0.45, 6.7, 7.6, 8.1], "optB88-vdW": [0.14, 0.65, 4.5, 5.7, 6.6], "RPBE": [0.32, 0.96, 1.3, 3.1, 4.3], "bonds_at_the_saddle": "Al–C 2.72 Å", "log10_prefactor": 11.5}, {"step": "Al(acac)(CH3)2* → Al(acac)(CH3)2(g)", "times": "2", "rev-vdW-DF2": [1.95, 1.95, 0.0, 3.6, 6.0], "r²SCAN+rVV10": [1.99, 1.99, -0.4, 3.2, 5.7], "optB88-vdW": [2.14, 2.14, -2.0, 1.9, 4.6], "RPBE": [0.24, 0.24, 13.0, 13.1, 13.1], "log10_prefactor": 20.7}, {"step": "2/19 Cu9Al4(s) + Al* → 9/19 Cu2Al3(s)", "times": "19/7", "reaction_energy_eV": {"rev-vdW-DF2": -0.17, "r²SCAN+rVV10": -0.29, "optB88-vdW": -0.15, "RPBE": -0.12}}, {"step": "Cu2Al3(s) + Al* → 2 CuAl2(s)", "times": "9/7", "reaction_energy_eV": {"rev-vdW-DF2": -0.22, "r²SCAN+rVV10": -0.17, "optB88-vdW": -0.11, "RPBE": -0.2}}, {"step": "CH3* → CH2* + H*", "times": "8", "rev-vdW-DF2": [-0.02, 1.47, -2.2, 0.3, 2.0], "r²SCAN+rVV10": [-0.15, 1.42, -1.6, 0.7, 2.4], "optB88-vdW": [-0.06, 1.52, -2.7, -0.1, 1.7], "RPBE": [0.11, 1.64, -4.0, -1.2, 0.8], "bonds_at_the_saddle": "C–H 1.74 Å", "log10_prefactor": 13.2}, {"step": "CH2* → CH* + H*", "times": "8", "rev-vdW-DF2": [0.39, 1.38, 0.3, 2.6, 4.2], "r²SCAN+rVV10": [0.57, 1.6, -2.0, 0.7, 2.6], "optB88-vdW": [0.3, 1.38, 0.3, 2.6, 4.2], "RPBE": [0.38, 1.42, -0.2, 2.2, 3.9], "bonds_at_the_saddle": "C–H 1.60 Å", "log10_prefactor": 14.7}, {"step": "CH* → C* + H*", "times": "8/3", "rev-vdW-DF2": [1.11, 2.21, -8.6, -4.7, -2.0], "r²SCAN+rVV10": [1.32, 2.46, -11.2, -6.9, -3.9], "optB88-vdW": [1.06, 2.19, -8.4, -4.6, -1.9], "RPBE": [1.08, 2.26, -9.1, -5.2, -2.4], "bonds_at_the_saddle": "C–H 1.74 Å", "log10_prefactor": 14.7}, {"step": "CH* + C* → CHC*", "times": "8/3", "rev-vdW-DF2": [0.58, 1.51, -2.7, 0.1, 2.0], "r²SCAN+rVV10": [0.64, 1.53, -3.0, -0.2, 1.8], "optB88-vdW": [0.64, 1.6, -3.7, -0.7, 1.3], "RPBE": [0.66, 1.59, -3.6, -0.7, 1.4], "bonds_at_the_saddle": "C–C 2.09 Å", "log10_prefactor": 13.3}, {"step": "CHC* → C2* + H*", "times": "8/3", "rev-vdW-DF2": [0.29, 0.87, 5.2, 6.6, 7.7], "r²SCAN+rVV10": [0.36, 0.84, 5.5, 6.9, 7.9], "optB88-vdW": [0.25, 0.78, 6.1, 7.4, 8.3], "RPBE": [0.44, 0.94, 4.5, 6.0, 7.1], "bonds_at_the_saddle": "C–H 1.76 Å", "log10_prefactor": 14.3}, {"step": "2 H* → H2*", "times": "32/3", "rev-vdW-DF2": [0.13, 0.76, 5.3, 6.6, 7.6], "r²SCAN+rVV10": [0.1, 0.66, 6.5, 7.6, 8.4], "optB88-vdW": [0.22, 0.9, 3.9, 5.5, 6.6], "RPBE": [0.07, 0.81, 4.8, 6.2, 7.2], "bonds_at_the_saddle": "H–H 1.10 Å", "log10_prefactor": 13.3}, {"step": "H2* → H2(g)", "times": "32/3", "rev-vdW-DF2": [0.05, 0.05, 11.3, 11.2, 11.2], "r²SCAN+rVV10": [0.05, 0.05, 11.3, 11.3, 11.2], "optB88-vdW": [0.06, 0.06, 11.2, 11.1, 11.1], "RPBE": [-0.01, 0.0, 12.0, 11.8, 11.6], "log10_prefactor": 11.7}]}, {"dose": "H2", "sum": "4 H2(g) + 8/3 C2* + 8/3 CH* → 8/3 CH3CCH(g)", "steps": [{"step": "H2(g) → H2*", "times": "4", "rev-vdW-DF2": [-0.05, 0.0, 5.8, 5.7, 5.7], "r²SCAN+rVV10": [-0.05, 0.0, 5.8, 5.7, 5.7], "optB88-vdW": [-0.06, 0.0, 5.8, 5.7, 5.7], "RPBE": [0.01, 0.01, 5.8, 5.7, 5.7]}, {"step": "H2* → 2 H*", "times": "4", "rev-vdW-DF2": [-0.13, 0.63, 3.9, 4.9, 5.5], "r²SCAN+rVV10": [-0.1, 0.56, 4.7, 5.5, 6.0], "optB88-vdW": [-0.22, 0.68, 3.5, 4.5, 5.2], "RPBE": [-0.07, 0.73, 2.8, 4.0, 4.7], "bonds_at_the_saddle": "H–H 1.10 Å", "log10_prefactor": 10.4}, {"step": "CH* → C* + H*", "times": "8/3", "values": "as above"}, {"step": "C2* + C* → CCC*", "times": "8/3", "rev-vdW-DF2": [-0.06, 1.29, -0.4, 2.0, 3.7], "r²SCAN+rVV10": [-0.17, 1.25, 0.1, 2.4, 4.0], "optB88-vdW": [-0.09, 1.34, -0.8, 1.6, 3.4], "RPBE": [-0.15, 1.27, -0.1, 2.2, 3.9], "bonds_at_the_saddle": "C–C 1.97 Å", "log10_prefactor": 13.4}, {"step": "CCC* + H* → CHCC*", "times": "8/3", "rev-vdW-DF2": [-0.94, 1.02, 2.9, 4.7, 6.0], "r²SCAN+rVV10": [-1.07, 0.96, 3.5, 5.2, 6.4], "optB88-vdW": [-0.85, 1.19, 1.0, 3.2, 4.7], "RPBE": [-0.96, 1.11, 1.9, 3.9, 5.3], "bonds_at_the_saddle": "C–H 1.67 Å", "log10_prefactor": 13.6}, {"step": "CHCC* + H* → CH2CC*", "times": "8/3", "rev-vdW-DF2": [-0.61, 0.93, 3.8, 5.5, 6.6], "r²SCAN+rVV10": [-0.6, 0.99, 3.2, 5.0, 6.2], "optB88-vdW": [-0.54, 1.08, 2.2, 4.2, 5.5], "RPBE": [-0.56, 0.95, 3.6, 5.3, 6.5], "bonds_at_the_saddle": "C–H 1.60 Å", "log10_prefactor": 13.7}, {"step": "CH2CC* + H* → CH3CC*", "times": "8/3", "rev-vdW-DF2": [-0.04, 1.12, 2.3, 4.4, 5.8], "r²SCAN+rVV10": [-0.1, 1.1, 2.5, 4.5, 6.0], "optB88-vdW": [0.08, 1.25, 0.9, 3.2, 4.8], "RPBE": [-0.15, 0.98, 3.9, 5.6, 6.9], "bonds_at_the_saddle": "C–H 1.60 Å", "log10_prefactor": 14.2}, {"step": "CH3CC* + H* → CH3CCH*", "times": "8/3", "rev-vdW-DF2": [-0.93, 0.63, 7.0, 8.2, 9.0], "r²SCAN+rVV10": [-1.17, 0.56, 7.8, 8.8, 9.5], "optB88-vdW": [-0.83, 0.7, 6.3, 7.5, 8.4], "RPBE": [-0.95, 0.68, 6.6, 7.8, 8.6], "bonds_at_the_saddle": "C–H 1.87 Å", "log10_prefactor": 13.7}, {"step": "CH3CCH* → CH3CCH(g)", "times": "8/3", "rev-vdW-DF2": [2.21, 2.21, -5.9, -1.9, 0.8], "r²SCAN+rVV10": [2.45, 2.45, -8.5, -4.1, -1.0], "optB88-vdW": [2.25, 2.25, -6.3, -2.3, 0.6], "RPBE": [1.58, 1.58, 0.8, 3.6, 5.5], "log10_prefactor": 17.5}]}]}, "competing_reactions": {"fastest_steps_of_each_reactant_and_ligand": {"Cu(acac)2*": [{"step": "Cu(acac)2* → Cu(acac)* + acac*, with no saddle by assumption", "values": "as above"}, {"step": "Cu(acac)2* → Cu(acac)* + acac*", "rev-vdW-DF2": [-1.49, 0.43, 8.3, 9.1, 9.7], "r²SCAN+rVV10": [-1.41, 0.55, 7.1, 8.1, 8.8], "optB88-vdW": [-1.62, 0.45, 8.2, 9.0, 9.6], "RPBE": [-1.33, 0.27, 10.0, 10.5, 10.9], "bonds_at_the_saddle": "Cu–O 2.38 Å", "log10_prefactor": 12.9}, {"step": "Cu(acac)2* → Cu(CH3C(O)CHC(CH2)O)(acac)* + H*", "rev-vdW-DF2": [-0.53, 1.11, 3.1, 4.9, 6.2], "r²SCAN+rVV10": [-0.35, 1.38, 0.3, 2.6, 4.2], "optB88-vdW": [-0.65, 1.16, 2.6, 4.5, 5.8], "RPBE": [-0.37, 0.87, 5.7, 7.1, 8.0], "bonds_at_the_saddle": "C–H 1.62 Å", "log10_prefactor": 14.7}, {"step": "Cu(acac)2* → Cu(acac)2(g)", "rev-vdW-DF2": [4.62, 4.62, -29.0, -20.4, -14.5], "r²SCAN+rVV10": [4.73, 4.73, -30.2, -21.4, -15.3], "optB88-vdW": [4.96, 4.96, -32.6, -23.4, -17.0], "RPBE": [2.21, 2.21, -3.3, 0.8, 3.6], "log10_prefactor": 20.2}], "Al(CH3)3*": [{"step": "Al(CH3)3* → Al(CH3)2* + CH3*", "values": "as above"}, {"step": "Al(CH3)3* → Al(CH3)3(g)", "rev-vdW-DF2": [0.98, 0.98, 7.4, 9.1, 10.2], "r²SCAN+rVV10": [1.14, 1.14, 5.8, 7.7, 9.1], "optB88-vdW": [1.03, 1.03, 6.9, 8.7, 9.9], "RPBE": [0.21, 0.21, 13.0, 13.1, 13.1], "log10_prefactor": 17.7}], "H2*": [{"step": "H2* → H2(g)", "values": "as above"}, {"step": "H2* → 2 H*", "values": "as above"}], "acac*": [{"step": "acac* → CH3CCHC(CH3)O* + O*", "rev-vdW-DF2": [-1.26, 0.16, 11.9, 12.2, 12.4], "r²SCAN+rVV10": [-1.34, 0.15, 12.0, 12.3, 12.5], "optB88-vdW": [-1.3, 0.14, 12.2, 12.4, 12.6], "RPBE": [-1.32, 0.07, 12.9, 13.0, 13.1], "bonds_at_the_saddle": "C–O 1.92 Å", "log10_prefactor": 13.6}, {"step": "acac* → CH3C(O)CHC(CH2)O* + H*", "rev-vdW-DF2": [-0.05, 1.12, 2.3, 4.1, 5.3], "r²SCAN+rVV10": [0.03, 1.3, 0.5, 2.5, 4.0], "optB88-vdW": [-0.07, 1.08, 2.8, 4.5, 5.7], "RPBE": [0.06, 1.22, 1.3, 3.2, 4.6], "bonds_at_the_saddle": "C–H 1.75 Å", "log10_prefactor": 14.0}], "CH3*": [{"step": "CH3* → CH2* + H*", "values": "as above"}, {"step": "CH3* → CH3(g)", "rev-vdW-DF2": [2.27, 2.27, -7.6, -3.6, -0.8], "r²SCAN+rVV10": [2.11, 2.11, -5.8, -2.1, 0.4], "optB88-vdW": [2.3, 2.3, -7.8, -3.8, -1.0], "RPBE": [1.95, 1.95, -4.1, -0.8, 1.6], "log10_prefactor": 16.4}]}, "the_precursor_alone": {"about": "One dose and purge of the precursor on the clean face at 400 °C, in rev-vdW-DF2's simulation.", "gases_given_off_less_taken_up_per_nm2": {"H2(g)": 12, "CH2CCHCCH(g)": 8.2, "Cu(acac)2(g)": -5.2}, "left_on_each_nm2": {"O*": 16, "Al(acac)*": 2.3, "Al*": 0.73, "Cu*": 0.18}, "one_of_its_routes": "3 CuAl2(s) + Cu(acac)2(g) → 4 CuAl(s) + 2 Al(acac)*", "steps": [{"step": "Cu(acac)2(g) → Cu(acac)2*", "values": "as above"}, {"step": "Cu(acac)2* → Cu(acac)* + acac*, with no saddle by assumption", "values": "as above"}, {"step": "Cu(acac)* → Cu* + acac*", "values": "as above"}, {"step": "Cu* → Cu(s)", "values": "as above"}, {"step": "CuAl2(s) → CuAl(s) + Al*", "times": "3", "reaction_energy_eV": {"rev-vdW-DF2": 0.12, "r²SCAN+rVV10": 0.16, "optB88-vdW": 0.06, "RPBE": 0.08}}, {"step": "Al* + acac* → Al(acac)*", "times": "2", "values": "as above"}, {"step": "Cu(s) + Al* → CuAl(s)", "reaction_energy_eV": {"rev-vdW-DF2": -0.51, "r²SCAN+rVV10": -0.64, "optB88-vdW": -0.46, "RPBE": -0.46}}]}, "by_thermodynamics": {"about": "Each reactant's most favourable overall reaction by itself or with the film, whatever its rate, among the calculated solids and this network's gases, by rev-vdW-DF2's free energy at 300 °C.", "Cu(acac)2": {"reaction": "17 CuAl2(s) + Cu(acac)2(g) → 4/3 Al2O3(s) + 10/3 Al4C3(s) + 18 CuAl(s) + 7 H2(g)", "electronic energy, and free energy at 200, 300 and 400 °C with each gas at 1 bar, in eV": {"rev-vdW-DF2": [-17.34, -20.57, -20.88, -21.2], "r²SCAN+rVV10": [-19.8, -23.02, -23.34, -23.66], "optB88-vdW": [-19.95, -23.18, -23.49, -23.81], "RPBE": [-11.14, -14.36, -14.67, -14.99]}, "agreement": "The functionals agree on the sign at 300 °C, where they differ by up to 8.82 eV, or 43% of its mean size."}, "Al(CH3)3": {"reaction": "3 CuAl2(s) + Al(CH3)3(g) → Al4C3(s) + 3 CuAl(s) + 9/2 H2(g)", "electronic energy, and free energy at 200, 300 and 400 °C with each gas at 1 bar, in eV": {"rev-vdW-DF2": [-0.13, -2.18, -2.44, -2.7], "r²SCAN+rVV10": [-0.29, -2.34, -2.6, -2.87], "optB88-vdW": [-0.52, -2.57, -2.83, -3.1], "RPBE": [1.31, -0.74, -1.0, -1.27]}, "agreement": "The functionals agree on the sign at 300 °C, where they differ by up to 1.83 eV, or 83% of its mean size."}, "H2": "none"}, "decomposition_in_the_gas": {"method": "Single points in Gaussian bases in our DFT code, on PBE0-D3(BJ) structures, for the single steps that a search with the learned potential OrbMol-v2 found likeliest. Saddles have transition-state theory's rates, and bonds that break without one a ceiling, from rejoining at every collision. The rates are for 10 Pa of the vapour in 100 Pa of N2, and are forward ones alone, so less is lost where the products rejoin. Surfaces, chains and routes of several steps aren't counted, and can be far faster. Against 5 measured rates of silanes' and aluminium alkyls' eliminations at high pressure, the rates were off by a mean factor of 18.1 in ωB97M-V, 19.8 in PBE0-D3(BJ) and 86.0 in r²SCAN-D4. As free-energy barriers, in ωB97M-V, 8 differences between them of over 0.2 eV (0.68 on average) were 29% off, and 100% had the right sign. So ωB97M-V missed our pass mark (tenfold, with differences under 50% off and 85% right in sign). No transition metal's rate was checked, nor the slowing at low pressure. These rates aren't in the simulation.", "Cu(acac)2": {"fastest_at_400_°C": "Cu(acac)2 → Cu(acac) + acac", "log10 of a ceiling on the calculated channels' forward rate per second at 200, 300 and 400 °C": {"ωB97M-V": [-11.2, -6.0, -2.1], "PBE0-D3(BJ)": [-11.6, -6.8, -3.0], "r²SCAN-D4": [-8.2, -4.2, -1.4], "ωB97M(2)": [-9.2, -4.1, -0.4]}}, "Al(CH3)3": {"fastest_at_400_°C": "Al(CH3)3 → Al(CH3)2 + CH3", "log10 of a ceiling on the calculated channels' forward rate per second at 200, 300 and 400 °C": {"ωB97M-V": [-21.6, -14.8, -9.9], "PBE0-D3(BJ)": [-18.9, -12.6, -8.1], "r²SCAN-D4": [-17.6, -11.4, -7.1], "ωB97M(2)": [-21.1, -14.3, -9.6], "CCSD(T)": [-20.3, -13.7, -9.0]}}, "H2": {"fastest_at_400_°C": "H2 → 2 H", "log10 of a ceiling on the calculated channels' forward rate per second at 200, 300 and 400 °C": {"ωB97M-V": [-39.8, -31.6, -25.8], "PBE0-D3(BJ)": [-38.0, -30.1, -24.5], "r²SCAN-D4": [-39.4, -31.3, -25.6], "ωB97M(2)": [-39.8, -31.6, -25.8], "CCSD(T)": [-40.2, -31.9, -26.1]}}}}, "simulated_growth": {"about": "Simulated every 25 °C. Growth is the metal's atoms a nm² in the last cycle, and counts from 0.15. It's unlimited, as in chemical vapour deposition, if it's over 30 or if a dose of the precursor by itself still deposits over a quarter as much after 200 to 1,900 s of it, on the shared steps, which lack any traps or routes that this cycle's add. That deposit may then still be changing, by tenfold or more. What one reactant deposits otherwise is named at about that share, and etching is a net loss of the metal. Such rates assume an endless supply of gas. Self-limited growth needn't be saturated, since the cycle may clear the residues that stop a reactant by itself. A window is where growth is self-limited, the metal's share of the deposit is within 9 at.% of the film's, the precursor doesn't go on depositing with its residues, and no foreign solid is named. One is named only if it's favoured at the end of every dose (in unlimited growth, of the precursor's), among the elements and the incomplete set of compounds, nearly all binary, that were calculated. The face also has to hold over one atom a nm² of each of its foreign elements, even if only in whole ligands, so a solid may be favoured within a window too. Of several, the one that gains most for each of its atoms is named, though another may be more stable. All four functionals put every checked deposition from a halide, a carbonyl or RuO4 too far uphill, by about half of its enthalpy's mean size, so a lack of growth, or etching, may be false even where they agree.", "doubt": "As the precursor lands, a ligand already lets go of much of its hold on the metal, so its binding includes that, and its first barriers aren't those of the whole molecule. Whether a search finds such a form is partly chance, and can make similar precursors' binding differ by over 2 eV. The precursor's carbon has no sink in the model's main runs, so any that stays shuts the face, and limits the growth by assumption. A lack of deposition by the precursor alone, or a window's upper end, is therefore no sign that it's stable. In the other limit, if its carbon can also become graphite with no barrier, which may be too easy, the precursor alone still stops up to 650 °C in rev-vdW-DF2. Other residues, or fragments that don't reach bare C, can still shut the face, so that is no sign of stability either. Near or below the simulated amounts of O*, DFT's layers rebuild the face or react, so their saturation is unsure, and a real face may go on reacting.", "rev-vdW-DF2": {"outcomes": {"50 to 325 °C": "no growth of CuAl2, with solid Al2O3 favoured", "350 °C": "no growth of CuAl2, with solid Al2O3 favoured; the co-reactant by itself, from the clean face, goes on depositing its own metal", "375 to 575 °C": "the cycles deposit an excess of the co-reactant's metal, with solid Al2O3 favoured; the co-reactant by itself, from the clean face, goes on depositing its own metal", "600 to 650 °C": "the cycles deposit an excess of the co-reactant's metal, off the film's composition, with solid Al2O3 favoured; the co-reactant by itself, from the clean face, goes on depositing its own metal"}, "°C": [100, 150, 200, 250, 300, 350, 400], "Cu in a cycle": [0, 0, 0, 0, 0, 0, 0.0068], "Al in a cycle": [0, 0, 0, 0, 0.011, 0.36, 3.6], "Cu from the precursor alone, with no sink for its carbon": [0, 0, 0, 0, 0, 0, 0], "Cu from the precursor alone, if its residues can form solids, and its carbon graphite, with no barrier": [0, 0, 0, 0, 0, 0, 0], "atoms from Al(CH3)3 alone, in one dose after a long exposure of the clean face": [0, 0, 0, 0, -0.0078, 0.36, 3.6], "still_changing_in_the_last_cycle": "75, 325, 400 and 450 to 500 °C", "earlier_cycles_that_did_grow_where_the_last_doesn't,_if_ten_or_more": {"75 °C": 17}, "C left in broken ligands by its first dose": [12, 10, 0, 0, 0, 0, 0], "at_350_°C_where_the_cycles_give_no_growth": {"left_on_each_nm2": {"O*": 16, "Al*": 11}, "most_limiting_step": "Cu(acac)2* → Cu(acac)* + acac*, in the dose and purge of Cu(acac)2. Its barrier on the bare face is 0.43 eV. Made ten times faster both ways, it raises the growth a few cycles later from 0.00056 to 0.0029, the most of 11 tried that pile up no residue. Over the last 20 of 200 more cycles the mean growth is 0.0014 with that haste, and 0.00046 without."}}, "r²SCAN+rVV10": {"outcomes": {"50 to 250 °C": "no growth of CuAl2, with solid Al2O3 favoured", "275 to 300 °C": "no growth of CuAl2, with solid Al2O3 favoured; the co-reactant by itself, from the clean face, goes on depositing its own metal", "325 to 650 °C": "the cycles deposit an excess of the co-reactant's metal, with solid Al2O3 favoured; the co-reactant by itself, from the clean face, goes on depositing its own metal"}, "°C": [100, 150, 200, 250, 300, 350, 400], "Cu in a cycle": [0.012, 0.0065, 0, 0, 0, 0, 0], "Al in a cycle": [-0.0066, 0, 0, 0.023, 0.77, 8.7, 69], "Cu from the precursor alone, with no sink for its carbon": [0, 0.011, 0, 0, 0, 0, 0], "Cu from the precursor alone, if its residues can form solids, and its carbon graphite, with no barrier": [0, 0.011, 0, 0, 0, 0, 0], "atoms from Al(CH3)3 alone, in one dose after a long exposure of the clean face": [0, 0, 0, 0.024, 0.74, 8.6, 68], "still_changing_in_the_last_cycle": "250 °C", "C left in broken ligands by its first dose": [12, 12, 10, 0, 0, 0, 0.016], "at_300_°C_where_the_cycles_give_no_growth": {"left_on_each_nm2": {"O*": 16, "Al*": 7.3}, "most_limiting_step": "Cu(acac)2* → Cu(acac)* + acac*, in the dose and purge of Cu(acac)2. Its barrier on the bare face is 0.55 eV. Made ten times faster both ways, it raises the growth a few cycles later from 0.00049 to 0.0024, the most of 12 tried that pile up no residue. Over the last 20 of 200 more cycles the mean growth is 0.00063 with that haste, and 0.00029 without."}}, "optB88-vdW": {"outcomes": {"50 to 325 °C": "no growth of CuAl2, with solid Al2O3 favoured", "350 to 375 °C": "no growth of CuAl2, with solid Al2O3 favoured; the co-reactant by itself, from the clean face, goes on depositing its own metal", "400 to 650 °C": "the cycles deposit an excess of the co-reactant's metal, with solid Al2O3 favoured; the co-reactant by itself, from the clean face, goes on depositing its own metal"}, "°C": [100, 150, 200, 250, 300, 350, 400], "Cu in a cycle": [0, 0, 0, 0, 0, 0, 0], "Al in a cycle": [-0.013, 0, 0, 0, 0.0063, 0.28, 2.8], "Cu from the precursor alone, with no sink for its carbon": [0, 0, 0, 0, 0, 0, 0], "Cu from the precursor alone, if its residues can form solids, and its carbon graphite, with no barrier": [0, 0, 0, 0, 0, 0, 0], "atoms from Al(CH3)3 alone, in one dose after a long exposure of the clean face": [0, 0, 0, 0, 0, 0.28, 2.8], "still_changing_in_the_last_cycle": "300 to 325, 525 and 625 °C", "C left in broken ligands by its first dose": [12, 11, 0, 0, 0, 0, 0], "at_375_°C_where_the_cycles_give_no_growth": {"left_on_each_nm2": {"O*": 16, "Al*": 12}, "most_limiting_step": "Cu(acac)2* → Cu(acac)* + acac*, in the dose and purge of Cu(acac)2. Its barrier on the bare face is 0.45 eV. Made ten times faster both ways, it raises the growth a few cycles later from 0.00043 to 0.0024, the most of 12 tried that pile up no residue. Over the last 20 of 200 more cycles the mean growth is 0.0013 with that haste, and 0.00038 without."}}, "RPBE": {"outcomes": {"50 to 275 °C": "no growth of CuAl2, with solid Al2O3 favoured", "300 to 575 °C": "no growth of CuAl2, with solid Al2O3 favoured; the co-reactant by itself, from the clean face, goes on depositing its own metal", "600 to 650 °C": "the cycles deposit an excess of the co-reactant's metal, with solid Al2O3 favoured; the co-reactant by itself, from the clean face, goes on depositing its own metal"}, "°C": [100, 150, 200, 250, 300, 350, 400], "Cu in a cycle": [0, 0, 0, 0, 0, 0, 0], "Al in a cycle": [0, 0, 0, 0, 0, 0.026, 0.02], "Cu from the precursor alone, with no sink for its carbon": [0, 0.0052, 0, 0, 0, 0, 0], "Cu from the precursor alone, if its residues can form solids, and its carbon graphite, with no barrier": [0, 0.0052, 0, 0, 0, 0, 0], "atoms from Al(CH3)3 alone, in one dose after a long exposure of the clean face": [0, 0, 0, 0.011, 0.26, 1.5, 2.1], "still_changing_in_the_last_cycle": "400 to 575 °C", "C left in broken ligands by its first dose": [10, 10, 8.7, 0, 0, 0, 0], "at_400_°C_where_the_cycles_give_no_growth": {"left_on_each_nm2": {"O*": 11, "Al*": 7.2, "Cu*": 0.054}}}, "rev-vdW-DF2, if every adsorbate crowds every other": {"50 to 325 °C": "no growth of CuAl2, with solid Al2O3 favoured", "350 to 650 °C": "no growth of CuAl2, with solid Al2O3 favoured; the co-reactant by itself, from the clean face, goes on depositing its own metal"}}, "one_simulated_cycle": {"about": "Cycle 100 of rev-vdW-DF2's simulation at 400 °C, on each nm². Only the largest amounts are given.", "doses": [{"dose": "Cu(acac)2", "gases_given_off_less_taken_up": {"Cu(acac)2(g)": -0.0068}, "left_after_its_purge": {"O*": 16, "Al*": 11}, "change_in_solids": {}}, {"dose": "Al(CH3)3", "gases_given_off_less_taken_up": {"CH3(g)": 11, "Al(CH3)3(g)": -3.6, "Al(acac)(CH3)2(g)": 0.013}, "left_after_its_purge": {"O*": 16, "Al*": 11}, "change_in_solids": {"Al(s)": 3.6}}, {"dose": "H2", "gases_given_off_less_taken_up": {}, "left_after_its_purge": {"O*": 16, "Al*": 11}, "change_in_solids": {}}]}, "simulated_window_up_to_400_°C": {"rev-vdW-DF2": "none", "r²SCAN+rVV10": "none", "optB88-vdW": "none", "RPBE": "none", "agreement": "No functional has one.", "rev-vdW-DF2, if every adsorbate crowds every other": "none"}}